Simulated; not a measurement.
{"formula": "Ti3IrO", "space_group": "Cmcm", "property": "optical response and colour of a metal", "method": {"name": "r²SCAN", "program": "dft", "known_error": "In our tests on 21 metals, its reflectance near 633 nm missed the measured one by 4 percentage points in the median, but by 19 to 28 in copper, TiN and AuAl₂, and in an earlier test by 38 in VN."}, "notes": ["The spectrum is that of independent particles, without local fields or spin–orbit coupling. The free electrons' damping isn't calculated, but taken as 0.1 eV. The transitions between bands are smeared by 0.1 eV, and their lifetimes, which would smooth peaks and dips, are left out.", "A reflectance is a flat surface's at normal incidence, and the colour is that of its mirror reflection in daylight. They and ε are means over polarisations. The film is free-standing and has that mean ε, and the sunlight is AM1.5G. The sphere is far smaller than the wavelength, and a value for a range is a mean over photon energy. The dip is the lowest clear local minimum from 390 to 750 nm, and its place is only rough.", "The lowest plasmon is taken as the first energy at which ε₁ rises through zero with an ε₂ under 2, or under 5 if that zero is sharp. The strongest peak of energy loss can lie far higher. Over 8 eV ε₁ often grazes zero, so the plasmon can be many eV wide, and another zero could have counted. Its energy hasn't been tested against measurement."], "structure": {"cell": {"a": 2.993, "b": 10.837, "c": 8.277}, "sites": [["Ti", "4c", 0, 0.0438, 0.25], ["Ti", "8f", 0, 0.3689, 0.0515], ["Ir", "4c", 0, 0.7458, 0.25], ["O", "4a", 0, 0, 0]], "relaxed_in": "r²SCAN", "starting_structure": "a calculated one from the Open Quantum Materials Database"}, "values": {"unscreened_plasma_energy_of_free_electrons_eV": 3.24, "least_unscreened_plasma_energy_over_polarisations_eV": 2.84, "polarisation_of_plasmon_and_onset": "along c", "lowest_plasmon_eV": 14.59, "interband_onset_eV": null, "reflectance_percent": {"450 nm": 48, "550 nm": 52, "633 nm": 54, "650 nm": 54}, "permittivity_at_633_nm": {"ε1": 1.7, "ε2": 22}, "dip_in_reflectance": {"wavelength_nm": 440, "reflectance_percent": 47}, "interband_ε2": {"0.5 eV": 62, "0.75 eV": 43, "1 eV": 38, "1.25 eV": 34, "1.5 eV": 30, "2 eV": 21, "3 eV": 17, "5 eV": 9.8}, "colour_CIELAB": {"L*": 77, "a*": 0, "b*": 3, "C*": 3}, "sunlight_absorbed_by_an_opaque_piece_percent": 43, "daylight_through_a_10_nm_film_percent": 22, "width_of_hyperbolic_range_eV": 0.0, "absorption_of_a_small_sphere_in_water_um2_per_um3": {"400 to 700 nm": 13, "700 to 1350 nm": 4.4}, "mean_interband_ε2_from_800_to_2500_nm": 39}, "ground_state": {"method": "r²SCAN", "program": "dft", "energy_above_hull_meV_per_atom": 0, "magnetic_order": "none"}, "notes_on_the_results": {"notes": ["The free electrons' plasma energy is 3.24 eV (3.3 along a, 2.8 along b and 3.5 along c). The plasmon is given for light polarised along c, where the crystal conducts best. That polarisation's ε₁ first rises through zero at 0.73 eV, but with an ε₂ of 35 that is too damped to count as a plasmon. The lowest zero that is sharp, or has little loss, is the plasmon at 14.59 eV.", "For light polarised along c, the ε₂ of the transitions between bands is already over 1 at 0.3 eV, the lowest energy that is looked at, so no onset is given. A clear window, in which it stays under 1 just above the plasmon, is looked for only where the plasmon lies under 5 eV.", "At 633 nm, by axis, ε is −0.40 + 20i along a, 2.5 + 26i along b and 3.1 + 19i along c. Depending on the polarisation, it reflects 54% along a, 56% along b and 51% along c, a contrast of 6 points by the unrounded values.", "The absorption of a small sphere of it in water has no strong, clear peak between 0.5 and 5 eV, but rises to 55 μm² per μm³ by 5 eV. The sphere's plasmon needs ε₁ near −3.5 and a small ε₂.", "From 3.11 eV to 3.95 eV, ε₁ is negative for one polarisation and positive for another, and that is the widest of several such stretches. But to count as hyperbolic it has to be larger in size than ε₂ in both, and no such range is 0.05 eV wide. Within that stretch it comes nearest at 3.48 eV, where ε is −4.7 + 17i along a, −0.29 + 15i along b and 6.0 + 19i along c."]}, "run_times": {"this_property": ["r²SCAN single point with independent-particle optics (10 atoms, 432 k-points, 83 empty bands): 15 min on 4 vCPUs (AMD EPYC)."]}}